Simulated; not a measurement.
{"material": "amorphous Si₂N₂O", "nominal_atomic_percent": {"N": 40.0, "O": 20.0, "Si": 40.0}, "how_its_cells_were_made": "The learned potential PET-MAD-S 1.6 cooled 6 melts of about 100 atoms (starting temperature 3600 to 4200 K) at 79 to 93 K/ps, with its pressure corrected to DFT's, to 45% of their starting temperature, and then to 300 K in a few ps. VASP, in r²SCAN+rVV10 without spin, then relaxed each glass's atoms and volume at 0 K. Springs kept the hot anions from pairing. So fast a quench leaves more disorder than a real glass has, and the composition may really crystallise or unmix.", "cells": 6, "density": {"method": "The volume that VASP's r²SCAN+rVV10 gave after the learned potential's quench.", "known_error": "It was 4% from the measured density (root mean square) in 45 oxide glasses and dense films.", "g_per_cm3": 2.85}, "thermal_conductivity": {"method": "Calculated by the harmonic theory of Allen and Feldman, in r²SCAN+rVV10 without spin, by our plane-wave PAW DFT code. That relaxed each cell's atoms again at its volume, to 0.003 eV/Å, and found its force constants by perturbation theory, at 500 eV and Γ. They were interpolated to 4×4×4 wavevectors, with the long-ranged forces of the Born charges. A mode's diffusivity sums its couplings to the others by the heat flux, and we gave that sum's delta function a Gaussian's standard deviation of 1.8 meV, which is four spacings of the lower half of the modes. The modes have Bose–Einstein statistics, and the structure is frozen at every temperature. Anharmonicity, the long free paths of sound waves, any electrons' heat and a film's interfaces are left out.", "known_error": "It usually reads low, and it failed its check on films. For about 55 bulk oxide glasses at room temperature, it gave a median 0.8 of the measured value, and 0.65 to 1.1 for eight in ten. About a quarter of those were measured as diffusivities, which we multiplied by our own heat capacities. For 19 oxide and nitride films the median was 0.8 too, but that range was 0.5 to 1.6, and it predicted the changes between one laboratory's films no better than assuming none. In–Zn and In–Ga–Zn oxides read 0.45 to 0.75, and no oxide of Hf or Zr could be checked. Other temperatures are nearly unchecked, and the cold values can be much lower still, as Si₃N₄'s was at 100 K.", "numerical_tests": "In tests on three to fourteen oxide cells each, other k-points, a higher cutoff or HSE06 moved the value at 300 K by under 2%. Twice the atoms moved Al₂O₃'s by 2%, and SiO₂'s by −1 ± 8%. VASP's force constants, with our own sum, agreed within 3% in two cells.", "cautions": ["Some of these results are doubtful; see the notes after them."], "at_300_k_w_per_m_k": 1.26, "its_standard_error_over_the_cells": 0.04, "by_cell_at_300_k_w_per_m_k": {"1": 1.22, "2": 1.26, "3": 1.15, "4": 1.37, "5": 1.35, "6": 1.2}, "thermal_diffusivity_at_300_k_mm2_per_s": 0.631, "by_temperature_w_per_m_k": {"100 K": 0.47, "150 K": 0.75, "200 K": 0.967, "250 K": 1.13, "300 K": 1.26, "400 K": 1.43, "500 K": 1.53, "600 K": 1.6}, "notes_on_the_results": {"cautions": ["In cell 4, some interpolated modes away from Γ are imaginary, and are left out.", "In cell 4, halving or doubling the Gaussian changes the value at 300 K by 10%.", "In every cell, halving or doubling the Gaussian changes the value at 100 K by 12 to 25%."]}}, "minimum_thermal_conductivity": {"method": "Cahill and Pohl's formula, for comparison, with the speeds of sound from Voigt's averages of VASP's r²SCAN+rVV10 elastic constants. For those a learned potential proposed how the ions follow a strain.", "known_error": "For about 75 oxides and nitrides, the value at 300 K was a median 1.0 times the measured one, and 0.7 to 1.6 for eight in ten. Such cells' Young's moduli average about a fifth under the measured ones, so the speeds are probably a tenth low.", "longitudinal_and_transverse_speeds_km_per_s": [8.99, 5.19], "at_300_k_w_per_m_k": 1.5, "at_high_temperature_w_per_m_k": 2.1}, "thermodynamics": {"method": "Our harmonic sums over the same r²SCAN+rVV10 modes of our DFT code, at constant volume.", "known_error": "They weren't checked against measurements. They leave out anharmonicity, expansion, the glass transition and the configurational entropy.", "heat_capacity_j_per_g_k": {"100 K": 0.179, "150 K": 0.331, "200 K": 0.47, "250 K": 0.592, "300 K": 0.697, "400 K": 0.854, "500 K": 0.959, "600 K": 1.03}, "vibrational_entropy_at_300_k_j_per_k_and_mole_of_atoms": 10.8, "zero_point_energy_mev_per_atom": 110.0}, "vibrations": {"method": "Our sums over the same harmonic r²SCAN+rVV10 modes and Allen–Feldman diffusivities of our DFT code, with the cells pooled. A participation ratio is 1 where all atoms share a mode's energy equally.", "known_error": "They weren't checked against measurements. In four cells of various glasses, VASP's wavenumbers agreed within about 5 cm⁻¹ (root mean square). So small a cell describes the lowest band poorly, and overstates a localised mode's participation ratio.", "columns": ["per cent of the modes", "their mean diffusivity in mm²/s", "per cent of the conductivity at 300 K", "their mean participation ratio at Γ", "per cent of the infrared intensity at Γ, by the Born charges of every cell"], "by_wavenumber_per_cm": {"0 to 100": [1.3, 2.209, 8.2, 0.2, 0.0], "100 to 200": [8.1, 0.923, 20.2, 0.46, 0.5], "200 to 300": [11.8, 0.753, 22.3, 0.47, 1.1], "300 to 400": [13.3, 0.668, 20.0, 0.5, 3.3], "400 to 500": [12.0, 0.532, 12.5, 0.47, 6.4], "500 to 600": [7.7, 0.485, 6.1, 0.43, 5.4], "600 to 700": [8.2, 0.398, 4.4, 0.38, 5.9], "700 to 800": [8.9, 0.255, 2.4, 0.33, 13.3], "800 to 900": [8.3, 0.213, 1.5, 0.24, 23.1], "900 to 1000": [7.4, 0.227, 1.1, 0.21, 20.2], "1000 to 1100": [7.0, 0.261, 0.9, 0.2, 12.2], "1100 to 1200": [4.3, 0.245, 0.4, 0.13, 6.2], "1200 to 1300": [1.3, 0.135, 0.0, 0.05, 1.8], "1300 to 1400": [0.3, 0.042, 0.0, 0.02, 0.6]}}, "dielectric_response": {"method": "Perturbation theory in r²SCAN+rVV10 by our DFT code, on a shifted 2×2×2 mesh, with the ions' part from the harmonic modes at Γ. One soft mode can dominate that part in a cell, so these are medians over every cell.", "known_error": "These weren't themselves checked against measurements. In 356 oxide cells both constants were a median 2% above those of a method in VASP, whose static constant erred by about 25% against measured oxides. That one was 1.6 to 1.8 times too high for five of nine films with much La or Zr, and only 0.4 to 0.6 of the four highest measured constants, those of Nb₂O₅, SrTa₂O₆, LaLuO₃ and a bismuth borate.", "electronic_dielectric_constant": 3.45, "static_dielectric_constant": 7.02, "mean_born_charges_e": {"N": -2.27, "O": -1.94, "Si": 3.25}}, "run_times": ["r²SCAN+rVV10 relaxation, perturbation theory with a field and Allen–Feldman sums in our DFT code, 6 runs (100 atoms): 313 to 388 s each on 16 vCPUs (AMD EPYC)."]}